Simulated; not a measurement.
{"formula": "AgSc(SeO4)2", "space_group": "C2/m", "property": "Seebeck coefficient against doping and temperature", "of": {"carriers": "holes"}, "method": {"name": "Boltzmann equation at a constant relaxation time, on HSE06's bands with spin–orbit coupling, as our own script fitted them to its levels and r²SCAN's", "program": "The DFT code and BoltzTraP2 26.3.1", "known_error": "In our only tests with gaps over 1 eV in r²SCAN, on three oxides and TiCoSb, whose gaps reach 2.2 eV, it fell short of all 14 measured coefficients, typically by a third."}, "notes": ["BoltzTraP2 interpolated the bands from 217 k-points that symmetry leaves distinct, and misses further points near the edges by about 1 meV.", "Each mass is that of one parabolic band with as many holes and the same conductivity or Seebeck coefficient.", "The values without an axis are for grains of all orientations side by side. In so low a symmetry the axes are the conductivity's principal ones, which are found anew at each doping and temperature.", "While one sign of carrier conducts, the coefficient depends on how the relaxation time changes with energy, and not on its length. The second set of values has scattering in proportion to the density of states, which in doped crystals missed measurements by more, nearly always falling short, and sometimes had the wrong sign.", "The highest power factor is sought among the dopings of 10¹⁷ to 10²¹ per cm³ that give the coefficient the carriers' own sign, and leave the Fermi level within 0.5 eV of the gap.", "Doping only moves the Fermi level in the static crystal's bands, which is crude at 10²¹ per cm³. Phonon drag and polarons are left out, and whether the crystal can be so doped or so heated isn't calculated.", "The remaining notes are on the crystal's structure and ground state.", "r²SCAN puts Cu's and Ag's filled d levels too high, so such a compound's gap is typically 0.8 to 1.5 eV too narrow, and can close."], "caution": "Some of these results are doubtful; see the notes after them.", "values": {"net_doping_per_cm3": [1e+18, 1e+19, 1e+20, 1e+21], "seebeck_coefficient_microvolt_per_K": {"300 K": [726, 528, 332, 146], "600 K": [779, 581, 382, 182], "900 K": [795, 597, 398, 195]}, "seebeck_coefficient_with_scattering_by_density_of_states_microvolt_per_K": {"300 K": [652, 454, 259, 89], "600 K": [746, 548, 350, 158], "900 K": [784, 586, 387, 190]}, "seebeck_coefficient_by_axis_microvolt_per_K": {"best conducting": {"300 K": [733, 535, 339, 151], "600 K": [782, 583, 385, 183], "900 K": [795, 597, 398, 194]}, "second": {"300 K": [731, 533, 336, 153], "600 K": [787, 588, 390, 190], "900 K": [804, 605, 407, 204]}, "third": {"300 K": [704, 506, 308, 119], "600 K": [758, 560, 361, 161], "900 K": [778, 580, 381, 178]}}, "conductivity_over_relaxation_time_1e18_per_ohm_m_s": {"300 K": [0.0051, 0.051, 0.5, 4.2], "600 K": [0.003, 0.029, 0.29, 2.6], "900 K": [0.002, 0.02, 0.2, 1.8]}, "conductivity_over_relaxation_time_by_axis_1e18_per_ohm_m_s": {"best conducting": {"300 K": [0.0079, 0.079, 0.78, 6.7], "600 K": [0.0048, 0.048, 0.47, 4.2], "900 K": [0.0033, 0.033, 0.33, 3.0]}, "second": {"300 K": [0.0042, 0.042, 0.41, 3.4], "600 K": [0.0025, 0.025, 0.25, 2.3], "900 K": [0.0018, 0.018, 0.18, 1.7]}, "third": {"300 K": [0.0032, 0.032, 0.31, 2.3], "600 K": [0.0016, 0.016, 0.15, 1.3], "900 K": [0.00099, 0.0099, 0.097, 0.85]}}, "fermi_level_below_the_valence_band_top_eV": {"300 K": [-0.16, -0.1, -0.04, 0.03], "600 K": [-0.38, -0.26, -0.14, -0.02], "900 K": [-0.62, -0.44, -0.26, -0.07]}, "conductivity_mass_in_electron_masses": {"300 K": [5.5, 5.5, 5.7, 6.8], "600 K": [9.5, 9.6, 9.7, 11], "900 K": [14, 14, 14, 15]}, "seebeck_mass_in_electron_masses": {"300 K": [6.1, 6.1, 6.1, 5.8], "600 K": [4.6, 4.6, 4.5, 4.1], "900 K": [3.4, 3.4, 3.4, 3.1]}, "highest_power_factor_over_relaxation_time_1e10_W_per_m_K2_s": {"300 K": 9.3, "600 K": 8.6, "900 K": 7.0}, "doping_at_that_power_factor_per_cm3": {"300 K": 7e+20, "600 K": 8e+20, "900 K": 9e+20}, "seebeck_coefficient_at_that_power_factor_microvolt_per_K": {"300 K": 178, "600 K": 199, "900 K": 202}, "gap_of_these_bands_eV": 3.93}, "structure": {"cell": {"a": 8.59, "b": 5.611, "c": 7.308, "beta": 91.4}, "sites": [["Ag", "2a", 0, 0, 0], ["Sc", "2c", 0, 0, 0.5], ["Se", "4i", 0.3531, 0, 0.2694], ["O", "4i", 0.233, 0, 0.4414], ["O", "4i", 0.2693, 0, 0.0695], ["O", "8j", 0.0337, 0.2614, 0.7061]], "relaxed_in": "r²SCAN", "starting_structure": "a calculated one, made by putting other elements into a structure from the Materials Project or the Crystallography Open Database and relaxing it with the learned potential PET-OMat"}, "ground_state": {"method": "r²SCAN", "program": "dft", "energy_above_hull_meV_per_atom": 12, "magnetic_order": "none"}, "notes_on_the_results": {"notes": ["The holes are so heavy that they may hop rather than move in bands, which the calculation assumes.", "The bands are r²SCAN's, corrected by a fit to HSE06's own levels at 42 k-points. Near the edges the fit misses a point that is left out of it by about 2 meV, on average.", "The bands have a gap of 3.93 eV, against a gap of 2.55 eV in r²SCAN with spin–orbit coupling.", "Within 0.3 eV of their top, the valence bands have maxima at the zone-boundary point k = (0.5, 0.5, −0.5) (2 valleys). Here k is in the reciprocal axes of the conventional cell. Valleys with a barrier of under 15 meV between them count as one."]}, "run_times": {"this_property": ["r²SCAN+SOC single point with band energies, 6 runs (12 atoms, 48 k-points): from 9 s (bands at 11 k-points) to 17 s (bands at 71 k-points) on 16 vCPUs (AMD EPYC), summing to 85 s.", "Gaussian-process model of a hybrid's correction to the bands, 3 runs: 1 s each on 4 vCPUs (AMD EPYC), summing to 3 s.", "HSE06+SOC single point with band energies, 2 runs (12 atoms, 24 k-points, light settings): 58 s (bands at 13 k-points) and 80 s (bands at 18 k-points) on 16 vCPUs (AMD EPYC).", "BoltzTraP2, band interpolation and Boltzmann transport (12 atoms, 5 bands, 217 irreducible k-points): 5 s on 4 vCPUs (AMD EPYC).", "BoltzTraP2, band interpolation and search for valleys (12 atoms, 5 bands, 217 irreducible k-points): 3 s on 4 vCPUs (AMD EPYC).", "Together these used 60 vCPU-minutes."]}}